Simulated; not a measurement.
{"formula": "PdCu3Au4", "space_group": "P4/mmm", "property": "optical response and colour of a metal", "method": {"name": "r²SCAN", "program": "dft", "known_error": "In our tests on 21 metals, its reflectance near 633 nm missed the measured one by 4 percentage points in the median, but by 19 to 28 in copper, TiN and AuAl₂, and in an earlier test by 38 in VN."}, "notes": ["The spectrum is that of independent particles, without local fields or spin–orbit coupling. The free electrons' damping isn't calculated, but taken as 0.1 eV. The transitions between bands are smeared by 0.1 eV, and their lifetimes, which would smooth peaks and dips, are left out.", "A reflectance is a flat surface's at normal incidence, and the colour is that of its mirror reflection in daylight. They and ε are means over polarisations. The film is free-standing and has that mean ε, and the sunlight is AM1.5G. The sphere is far smaller than the wavelength, and a value for a range is a mean over photon energy.", "r²SCAN puts the filled d bands of Cu and Au too high, so any transitions from them begin too low, in a true metal by some tenths of an eV.", "The lowest plasmon is taken as the first energy at which ε₁ rises through zero with an ε₂ under 2, or under 5 if that zero is sharp."], "values": {"unscreened_plasma_energy_of_free_electrons_eV": 7.28, "least_unscreened_plasma_energy_over_polarisations_eV": 7.2, "polarisation_of_plasmon_and_onset": "none, as they are those of the mean ε", "lowest_plasmon_eV": null, "interband_onset_eV": null, "reflectance_percent": {"450 nm": 53, "550 nm": 63, "633 nm": 69, "650 nm": 70}, "permittivity_at_633_nm": {"ε1": -11, "ε2": 11}, "interband_ε2": {"0.5 eV": 73, "0.75 eV": 26, "1 eV": 15, "1.25 eV": 14, "1.5 eV": 11, "2 eV": 10, "3 eV": 8.0, "5 eV": 4.9}, "plasmonic_quality_−ε1/ε2_at_633_nm": 0.99, "colour_CIELAB": {"L*": 83, "a*": 1, "b*": 9, "C*": 9}, "sunlight_absorbed_by_an_opaque_piece_percent": 26, "daylight_through_a_10_nm_film_percent": 36, "width_of_hyperbolic_range_eV": 0.0, "absorption_of_a_small_sphere_in_water_um2_per_um3": {"400 to 700 nm": 26, "700 to 1350 nm": 3.2}, "mean_interband_ε2_from_800_to_2500_nm": 22}, "structure": {"cell": {"a": 2.904, "c": 14.163}, "sites": [["Pd", "1a", 0, 0, 0], ["Cu", "1b", 0, 0, 0.5], ["Cu", "2g", 0, 0, 0.256], ["Au", "2h", 0.5, 0.5, 0.1365], ["Au", "2h", 0.5, 0.5, 0.3781]], "relaxed_in": "r²SCAN", "starting_structure": "a calculated one from the Materials Project"}, "ground_state": {"method": "r²SCAN", "program": "dft", "energy_above_hull_meV_per_atom": 10, "magnetic_order": "none"}, "notes_on_the_results": {"notes": ["The free electrons' plasma energy is 7.28 eV (7.3 across c and 7.2 along c). The mean ε₁ first rises through zero at 5.65 eV, but with an ε₂ of 4.4 that is too damped to count as a plasmon. With such a loss a zero counts only if its width is under a fifth of its energy, and this one's width is more than that energy. The mean ε has no plasmon up to 24 eV.", "The mean ε₂ of the transitions between bands is already over 1 at 0.3 eV, the lowest energy that is looked at, so no onset is given.", "At 633 nm, depending on the polarisation, it reflects 70% across c and 67% along c, a contrast of 3 points.", "The absorption of a small sphere of it in water has no strong, clear peak between 0.5 and 5 eV, but rises to 84 μm² per μm³ by 5 eV. The sphere's plasmon needs ε₁ near −3.5 and a small ε₂.", "From 5.48 eV to 6.25 eV, ε₁ is negative for one polarisation and positive for another. But to count as hyperbolic it has to be larger in size than ε₂ in both, and no such range is 0.05 eV wide. Within that stretch it comes nearest at 5.56 eV, where ε is −0.21 + 4.6i across c and 0.17 + 4.0i along c."]}, "run_times": {"this_property": ["r²SCAN single point with independent-particle optics (8 atoms, 484 k-points, 242-point k-mesh for the optics, 120 bands, k·p interpolation between the k-points): 89 s on 4 vCPUs (AMD EPYC)."]}}